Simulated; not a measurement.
{"formula": "HfPd", "space_group": "Pm-3m", "property": "plasma frequency and Fermi velocity", "method": {"name": "r²SCAN", "program": "The DFT code and BoltzTraP2 26.3.1", "known_error": "In our tests on 28 metals, its plasma frequencies missed the measured ones by 13% in the median and were mostly too high, most of all in the magnets Fe and FeSn, at 1.7 and 2.6 times the measured."}, "notes": ["BoltzTraP2 interpolated the bands from 204 irreducible k-points. The sums over the Fermi surface are at 300 K, without spin–orbit coupling. The plasma frequency is Drude's, unscreened. All electrons are taken to have one mean free path λ, which isn't calculated. Correlations that make electrons heavier are left out."], "structure": {"cell": {"a": 3.309}, "sites": [["Hf", "1a", 0, 0, 0], ["Pd", "1b", 0.5, 0.5, 0.5]], "relaxed_in": "r²SCAN", "starting_structure": "a calculated one from the Open Quantum Materials Database"}, "values": {"plasma_frequency_eV": 6.52, "rms_fermi_velocity_1e5_m_per_s": 6.0, "resistivity_times_mean_free_path_1e-16_ohm_m2": 7.04}, "ground_state": {"method": "r²SCAN", "program": "dft", "energy_above_hull_meV_per_atom": 87, "magnetic_order": "none"}, "notes_on_the_results": {"notes": ["The remaining notes are on the crystal's structure and ground state.", "The crystal lies 87 meV per atom above another structure of this formula, one built by analogy in space group Cmcm."]}, "run_times": {"this_property": ["r²SCAN single point with band energies, 3 runs (2 atoms, 1,372 k-points): from 3 s (bands at 85 k-points) to 5 s (bands at 320 k-points) on 4 vCPUs (AMD EPYC), summing to 12 s.", "BoltzTraP2, band interpolation and Boltzmann transport, 2 runs (2 atoms, 2 bands): 10 s (85 irreducible k-points) and 10 s (204 irreducible k-points) on 4 vCPUs (AMD EPYC).", "Together these used 2.1 vCPU-minutes."]}}